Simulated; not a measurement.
{"formula": "BaAgTe2Se4", "space_group": "I-42m", "property": "plasma frequency and Fermi velocity", "method": {"name": "r²SCAN+rVV10", "program": "The DFT code and BoltzTraP2 26.3.1", "known_error": "In our tests on 28 metals, its plasma frequencies missed the measured ones by 13% in the median and were mostly too high, most of all in the magnets Fe and FeSn, at 1.7 and 2.6 times the measured."}, "notes": ["BoltzTraP2 interpolated the bands from 641 irreducible k-points. The sums over the Fermi surface are at 300 K, without spin–orbit coupling. The plasma frequency is Drude's, unscreened. All electrons are taken to have one mean free path λ, which isn't calculated. Correlations that make electrons heavier are left out."], "structure": {"cell": {"a": 7.525, "c": 7.996}, "sites": [["Ag", "2a", 0, 0, 0], ["Ba", "2b", 0, 0, 0.5], ["Te", "4d", 0, 0.5, 0.25], ["Se", "8i", 0.2117, 0.2117, 0.1723]], "relaxed_in": "r²SCAN+rVV10", "starting_structure": "a calculated one from the Alexandria database"}, "values": {"plasma_frequency_eV": 4.05, "rms_fermi_velocity_1e5_m_per_s": 6.4, "resistivity_times_mean_free_path_1e-16_ohm_m2": 21.0, "lowest_plasma_frequency_eV": 2.01, "highest_plasma_frequency_eV": 4.75, "resistivity_times_mean_free_path_along_best_axis_1e-16_ohm_m2": 15.8, "resistivity_times_mean_free_path_along_worst_axis_1e-16_ohm_m2": 63.1}, "ground_state": {"method": "r²SCAN+rVV10", "program": "dft", "energy_above_hull_meV_per_atom": 53, "magnetic_order": "none"}, "notes_on_the_results": {"notes": ["The plasma frequency is 4.75 eV in the ab plane and 2.01 along c, with a root mean square of 4.05. On their own k-mesh, these sums have 0.43 states per eV and atom at the Fermi level.", "The resistivity times λ is 15.8 × 10⁻¹⁶ Ω m² in the ab plane and 63.1 along c, with a harmonic mean of 21.0."]}, "run_times": {"this_property": ["r²SCAN+rVV10 single point with band energies (8 atoms, 192 k-points, bands at 40 k-points): 46 s on 4 vCPUs (Intel Xeon).", "r²SCAN+rVV10 single point with band energies, 6 runs (8 atoms, 192 k-points): from 8 s (bands at 102 k-points) to 88 s (bands at 641 k-points) on 16 vCPUs, summing to 3.6 min.", "BoltzTraP2, band interpolation and Boltzmann transport, 4 runs (8 atoms, 5 bands): from 6 s (40 irreducible k-points) to 10 s (641 irreducible k-points) on 4 vCPUs (AMD EPYC), summing to 30 s.", "Together these used 62 vCPU-minutes."]}}